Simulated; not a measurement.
{"formula": "Ti3Co2Ga", "space_group": "P4/mmm", "property": "plasma frequency and Fermi velocity", "method": {"name": "r²SCAN", "program": "The DFT code and BoltzTraP2 26.3.1", "known_error": "In our tests on 28 metals, its plasma frequencies missed the measured ones by 13% in the median and were mostly too high, most of all in the magnets Fe and FeSn, at 1.7 and 2.6 times the measured."}, "notes": ["BoltzTraP2 interpolated the bands from 544 irreducible k-points. The sums over the Fermi surface are at 300 K, without spin–orbit coupling. The plasma frequency is Drude's, unscreened. All electrons are taken to have one mean free path λ, which isn't calculated. Correlations that make electrons heavier are left out.", "These are the figures of the magnetic order that is given, and can change much with that order.", "The remaining notes are on the crystal's structure and ground state.", "r²SCAN puts the magnetic metals Cr, Fe and Co too low in energy beside many of their compounds, so one that has been made can seem unstable, most of all where that element is among its competing phases.", "r²SCAN can give a metal moments that are too large, or that the real one lacks, and can choose the wrong order."], "values": {"plasma_frequency_eV": 2.66, "rms_fermi_velocity_1e5_m_per_s": 2.57, "resistivity_times_mean_free_path_1e-16_ohm_m2": 19.3, "lowest_plasma_frequency_eV": 2.53, "highest_plasma_frequency_eV": 2.73, "resistivity_times_mean_free_path_along_best_axis_1e-16_ohm_m2": 19.1, "resistivity_times_mean_free_path_along_worst_axis_1e-16_ohm_m2": 19.8, "spin_polarisation_of_current_percent": 40}, "structure": {"cell": {"a": 3.023, "c": 9.268}, "sites": [["Ti", "1a", 0, 0, 0], ["Ti", "2g", 0, 0, 0.3179], ["Co", "2h", 0.5, 0.5, 0.1605], ["Ga", "1d", 0.5, 0.5, 0.5]], "relaxed_in": "r²SCAN", "starting_structure": "a calculated one from the Alexandria database"}, "ground_state": {"method": "r²SCAN", "program": "dft", "energy_above_hull_meV_per_atom": 39, "magnetic_order": "ferromagnetic"}, "notes_on_the_results": {"notes": ["The plasma frequency is 2.73 eV in the ab plane and 2.53 along c, with a root mean square of 2.66.", "The resistivity times λ is 19.1 × 10⁻¹⁶ Ω m² in the ab plane and 19.8 along c, with a harmonic mean of 19.3.", "The mean plasma frequency is 2.23 eV for the majority spin and 1.46 eV for the minority spin, which add in squares. In these sums the two spins have 0.49 and 0.09 states per eV and atom, with root-mean-square velocities of 2.35 and 3.53 × 10⁵ m/s. With one relaxation time, the current's spin polarisation is 40%, in favour of the majority spin."]}, "run_times": {"this_property": ["r²SCAN single point with band energies (6 atoms, 1,024 k-points, bands at 98 k-points, spin-polarised): 29 s on 4 vCPUs (AMD EPYC).", "r²SCAN single point with band energies, 4 runs (6 atoms, 1,024 k-points, spin-polarised): from 12 s (bands at 216 k-points) to 19 s (bands at 320 k-points) on 16 vCPUs (AMD EPYC), summing to 60 s.", "BoltzTraP2, band interpolation and Boltzmann transport, 3 runs (6 atoms, 10 bands): from 4 s (98 irreducible k-points) to 6 s (544 irreducible k-points) on 4 vCPUs (Intel Xeon), summing to 15 s.", "Together these used 19 vCPU-minutes."]}}